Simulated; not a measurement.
{"formula": "CeHCl2", "space_group": "P6_3/mmc", "property": "orbital make-up of the electronic states", "method": {"name": "r²SCAN+rVV10, with Löwdin's projections of the states", "program": "our DFT code", "known_error": "In our tests on 61 crystals, our DFT code and VASP agreed within 0.05 eV on a centre and 1 point on a share nine times in ten, but another choice of orbitals often changes a share by 10 to 60% of itself, and typically moves a centre by 0.1 eV, or by 0.3 for an early metal's d and 0.7 for a metal's p."}, "notes": ["Our DFT code projects the states on free atoms' orbitals, made orthogonal by Löwdin's method, and our own script averages over energy, so counts and shares are approximate.", "A shell's centre is the mean energy of the middle 80% of its filled states, over all its element's atoms, and its marks are the means around their 10% and 90% points. Its count includes its share of the bonds, so a formally empty shell has one too.", "Energies are from the valence-band top, and states are counted down to −12 eV, or −17 for Ce 5d and Cl 3p. A shell may have gaps between its marks, so its centre is a mean and needn't be a level. Weight in a distant band can pull a mark far out, and the centre too.", "The shares of the highest filled and the lowest empty state are means over any states that are degenerate with them. Those within 0.3 eV can differ, since a flatter band nearby can outweigh that state.", "The rest of the states lies in shells that aren't named, such as most elements' outer s, or in no orbital, as between the atoms. Most metals' empty p shells aren't projected on, so their neighbours' counts and shares take in part of that weight.", "The d shell of Ce is wide enough to take in part of the neighbours' states, so its weight in the filled states can be too high.", "These states are calculated without spin–orbit coupling, which would split Ce 4f.", "The remaining notes are on the crystal's structure and ground state.", "r²SCAN leaves the 4f electron of trivalent Ce at the Fermi level, which can make an insulator a metal. A partly filled 4f shell has several states in r²SCAN, and a calculation can end in one that is up to 0.1 eV per atom above the lowest.", "r²SCAN+rVV10 can choose the wrong magnetic order, or give one to a crystal that really has none."], "caution": "The crystal's structure or ground state is in some doubt; see the notes after the results.", "structure": {"cell": {"a": 3.968, "c": 12.852}, "sites": [["Ce", "2b", 0, 0, 0.25], ["H", "2c", "1/3", "2/3", 0.25], ["Cl", "4f", "1/3", "2/3", 0.6121]], "relaxed_in": "r²SCAN+rVV10", "starting_structure": "a calculated one from the Open Quantum Materials Database"}, "values": {"filled_shells": {"Ce 5d": {"electrons_per_atom": 1.7, "centre_eV": null, "lower_mark_eV": null, "upper_mark_eV": -2.8}, "Ce 4f": {"electrons_per_atom": 1.2, "centre_eV": -0.35, "lower_mark_eV": -3.3, "upper_mark_eV": 0.0}, "H 1s": {"electrons_per_atom": 1.1, "centre_eV": -3.39, "lower_mark_eV": -5.5, "upper_mark_eV": -2.7}, "Cl 3p": {"electrons_per_atom": 5.3, "centre_eV": -4.33, "lower_mark_eV": -5.3, "upper_mark_eV": -3.4}}, "shares_within_0.3_eV_of_the_valence_band_top_percent": {"Ce 4f": 97, "Ce 5d": 1, "Cl 3p": 1}, "shares_within_0.3_eV_of_the_conduction_band_bottom_percent": {"Ce 4f": 97, "Ce 5d": 2, "Cl 3p": 1}, "shares_of_the_highest_filled_state_percent": {"Ce 4f": 95, "Cl 3p": 2, "Ce 5d": 2, "H 1s": 1}, "shares_of_the_lowest_empty_state_percent": {"Ce 4f": 96, "Ce 5d": 3, "the rest": 1}}, "ground_state": {"method": "r²SCAN+rVV10", "program": "our DFT code", "energy_above_hull_meV_per_atom": 0, "magnetic_order": "antiferromagnetic", "kind_of_order_is_decided_in_this_method": false}, "notes_on_the_results": {"notes": ["Part of Ce 5d lies far down, among the s bands, which pull its lower mark down to −11.2 eV, and can pull its centre too, which comes out at −4.46 eV, so neither is given as a value.", "The remaining notes are on the crystal's structure and ground state.", "The magnetic order is undecided, since the states that were compared may fill their orbitals differently.", "In its magnetic order, a distortion strains the crystal by up to 0.4% and shifts atoms by up to 0.01 Å, which is averaged out in the structure that is given.", "Beside the open 4f shell of trivalent Ce, the gap in r²SCAN+rVV10 usually opens at the 4f levels, and one of this size was typically a third of HSE06's in our tests."]}, "run_times": {"this_property": ["Our DFT code, r²SCAN+rVV10 single point with density of states, 2 runs (16 atoms, 560-point k-mesh for the density of states, spin-polarised): 39 s (120 k-points) and 69 s (264 k-points) on 16 vCPUs (AMD EPYC)."]}}